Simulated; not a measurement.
{"formula": "YN", "space_group": "Fm-3m", "property": "relaxed structure and ground state", "method": {"name": "PBE", "program": "dft", "in_general": "The crystal is relaxed with density functional theory in a plane-wave PAW code, using PBE, a GGA functional, with spin. DFT starts from a learned potential's guess (PET-MAD or PET-OMat) where that lies near the starting structure, and from the starting structure too where the guess goes far. A few collinear magnetic orders are tried wherever a moment survives, and the relaxation keeps the starting symmetry unless such an order lowers it. All this is at 0 K, for perfectly ordered crystals, without zero-point energy, spin–orbit coupling, a Hubbard U or long-range dispersion forces."}, "values": {"volume_Å3_per_atom": 14.76, "density_g_per_cm3": 5.79, "formation_energy_eV_per_atom": -1.699, "band_gap_eV": 0.21, "least_direct_gap_eV": 0.61, "magnetic_order": "none"}, "structure": {"cell": {"a": 4.906}, "sites": [["Y", "4a", 0, 0, 0], ["N", "4b", 0.5, 0.5, 0.5]], "relaxed_in": "PBE", "starting_structure": "a measured one from the Crystallography Open Database", "before_relaxation": {"space_group": "Fm-3m", "cell": {"a": 4.894}, "sites": [["Y", "4a", 0, 0, 0], ["N", "4b", 0.5, 0.5, 0.5]]}}, "measured": ["Measured at an unlisted temperature: a = 4.894 Å (High Temperatures-High Pressures 22, 453, 1990; COD 1538753). The relaxed volume is 0.7% larger."], "notes_on_the_results": {"notes": ["Relaxed YN: space group Fm-3m, 2 atoms in the primitive cell, 14.76 Å³ per atom, 5.79 g/cm³", "Neighbours: Y has 6 N at 2.45 Å and 12 Y at 3.47 Å [YN₆ octahedron]. N has 6 Y at 2.45 Å.", "Formation energy: −1.699 eV per atom, from hcp Y (space group P6_3/mmc) and N₂ molecules.", "Magnetism: no moments survive from a start with parallel spins.", "Band gap (PBE): 0.21 eV, indirect, from Γ to X. The least direct gap is 0.61 eV, at X."]}, "run_times": {"this_calculation": ["PBE single point, 5 runs (2 atoms): from 1 s (7×7×7 k-mesh, spin-polarised) to 1 s (7×7×7 k-mesh, light settings) on 4 vCPUs (AMD EPYC), summing to 5 s.", "PBE relaxation (2 atoms, 9×9×9 k-mesh, 4 steps): 2 s on 4 vCPUs (AMD EPYC).", "PBE single point with band energies, 2 runs (2 atoms, 9×9×9 k-mesh): 1 s (bands at 133 k-points) and 1 s (bands at 13 k-points) on 4 vCPUs (AMD EPYC).", "Together these used 36 vCPU-seconds."]}}